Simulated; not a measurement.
{"formula": "CsNH2SO3", "space_group": "P2_1/c", "property": "lattice thermal conductivity", "of": {"temperature_K": 600}, "method": {"name": "the phonons' Boltzmann equation with three-phonon, four-phonon and isotope scattering, and wave-like tunnelling between branches, on forces from r²SCAN", "program": "The DFT code, phono3py 4.13 and FourPhonon 1.3, with our own scripts for the force constants", "known_error": "In our tests near 300 K, some in PBEsol, crystals that were too anharmonic for this method or had imaginary modes came out at 0.3 to 4 times the measured value."}, "notes": ["Wavevectors q are in the reciprocal axes of the conventional cell.", "The remaining notes are on the crystal's structure and ground state.", "The gap in r²SCAN is typically 20 to 30% too narrow, by our tests."], "caution": "Some of these results are doubtful; see the notes after them.", "values": {"conductivity_W_per_m_K": null}, "structure": {"cell": {"a": 8.231, "b": 7.61, "c": 8.431, "beta": 116.14}, "sites": [["Cs", "4e", 0.1846, 0.1449, 0.4433], ["N", "4e", 0.3573, 0.5325, 0.6443], ["H", "4e", 0.3663, 0.6084, 0.7481], ["H", "4e", 0.4841, 0.0104, 0.1693], ["S", "4e", 0.277, 0.6509, 0.4605], ["O", "4e", 0.105, 0.7209, 0.4431], ["O", "4e", 0.2581, 0.525, 0.3218], ["O", "4e", 0.4064, 0.7089, 0.9764]], "relaxed_in": "r²SCAN", "starting_structure": "a measured one from the Crystallography Open Database"}, "ground_state": {"method": "r²SCAN", "program": "dft", "energy_above_hull_meV_per_atom": 60, "magnetic_order": "none"}, "notes_on_the_results": {"notes": ["The conductivity isn't settled, since the calculation gives its phonons a mean width of 44.1% of their frequencies, counting none as over 100%, which is too wide for the method, whose limit is 8%. That width may be the method's error, since the crystal has stiff bonds, with phonons up to 3436 cm⁻¹, and where such bonds swing, as in a molecular ion, this method can overstate four-phonon scattering. Without four-phonon scattering, whose calculated rates are unsure once they are so high, the mean width would be 6.6%. The fitted force constants give no imaginary phonon.", "The solution itself came to 1.66 W/(m K), as a mean over directions. That and the figures below may be far off, and count as no values. In our tests, crystals that were too anharmonic mostly came out at 0.4 to 0.9 times their measured conductivities, but CuI at 4 times. The force constants were fitted to the forces in 70 randomly displaced supercells, with Born charges found by perturbation theory with r²SCAN.", "By direction, the solution came to 2.04 W/(m K) along a, 1.42 along b and 1.65 along c, and its principal values are 1.42, 1.51 and 2.05. The lowest lies along b.", "The heat capacity is 2.12 MJ/(m³ K). In displacements as large as classical thermal motion's, the cubic forces are 21% of the harmonic ones. The strongest bonds set that figure, which says little of a loosely held atom. Over all the modes, most of which carry little heat, the phonons' widths are on average 44.1% of their frequencies, and would be 6.6% without four-phonon scattering. Four-phonon collisions make 34% of the scattering of those that carry the heat.", "Half of the heat is carried by phonons below 28 cm⁻¹, and nine tenths below 55, in a spectrum that reaches 3436 and whose widest gap runs from 1629 to 3326. Half is carried by free paths of over 3.3 nm, in modes that hold 0.42% of the heat capacity. Half is carried by phonons that are faster than 1.5 km/s, and half by those that live longer than 1.7 ps. These medians follow whichever modes still carry the heat, so more scattering can raise them.", "By frequency, 31% of the heat is carried below 20 cm⁻¹, and from there, in steps of 10 cm⁻¹, the shares are 32, 16, 8, 5, 3 and 1%, with 5% above 80. By branch, counted from the lowest at each wavevector, the first 6 carry 28, 24, 28, 3, 2 and 1%, and the other 90 together 13%.", "These are the 8 modes with the largest shares of the heat on this mesh of 175 wavevectors, each with its number of equivalent wavevectors, its frequency, speed and lifetime, and their joint share: branch 3 at q = (0, 1/7, 0), ×2, 21 cm⁻¹, 3.3 km/s, 3.9 ps, 5.0%; branch 3 at q = (0, 1/7, 1/5), ×4, 28 cm⁻¹, 2.5 km/s, 2.2 ps, 3.9%; branch 3 at q = (0, 0, 1/5), ×2, 21 cm⁻¹, 2.4 km/s, 3.8 ps, 3.9%; branch 1 at q = (1/5, 0, 0), ×2, 14 cm⁻¹, 1.6 km/s, 8.1 ps, 3.9%; branch 3 at q = (1/5, 1/7, 0), ×4, 34 cm⁻¹, 2.8 km/s, 1.3 ps, 2.9%; branch 2 at q = (0, 0, 1/5), ×2, 14 cm⁻¹, 1.6 km/s, 5.8 ps, 2.7%; branch 1 at q = (1/5, 1/7, 0), ×4, 18 cm⁻¹, 1.5 km/s, 4.1 ps, 2.6%; branch 1 at q = (0, 1/7, 1/5), ×4, 18 cm⁻¹, 1.7 km/s, 3.1 ps, 2.6%. The modes nearest Γ also stand for the longer waves that the mesh misses, so their shares, and those of the lowest frequencies, depend on the mesh. The four-phonon rates are sampled at random, so the lifetime and share of a mode that is scattered mostly that way can be far off.", "It would be 6% higher without four-phonon scattering, the same with one isotope of each element, and the same by relaxation times. Tunnelling between modes gives 93% of it, or 1.6 W/(m K), which is left out of the shares of the heat above. In grains of 100 nm, whose walls scatter every phonon, it is 1.66 W/(m K), or 100% as much. That includes 1.6 W/(m K) of tunnelling, which was calculated again with the walls' scattering added to the modes' widths. Of the heat in those grains, tunnelling aside, half is carried below 28 cm⁻¹ and nine tenths below 56, and the lowest three branches carry 79%. With tunnelling, the conductivity within such a grain is 2.04 W/(m K) along a, 1.42 along b and 1.64 along c. Tunnelling isn't calculated again for the mean values without four-phonon scattering and with one isotope of each element, but is held at 1.6 W/(m K).", "By the fitted force constants, the lowest optical mode at Γ is 42 cm⁻¹, with 91% of its kinetic energy on Cs; and the lowest mode of the waves that double the cell, at q = (1/2, 0, 0), is 27 cm⁻¹, moving the atoms mostly along c, with 75% of its kinetic energy on Cs and 14% on O. Under 40 cm⁻¹ the fit can be off by tens of cm⁻¹, and can hide a weak instability. A mode can be low because its atoms are heavy, so these shares needn't show which atom is held most loosely.", "At 600 K its phonons are strongly damped. Heat then also shifts their frequencies, which is left out, and can change the value by a third or more. The widths and the four-phonon share may be too high, and the conductivity too low, since the crystal has stiff bonds, with phonons up to 3436 cm⁻¹, and where such bonds swing, as in a molecular ion, this method can overstate four-phonon scattering. Hydrogen's zero-point motion is large, and its effect on the force constants is left out. In our test, r²SCAN gave LiH 1.5 times its measured conductivity, and NaH 3 times a pressed pellet's.", "A separate calculation of its harmonic spectrum, by frozen waves, found no imaginary mode at its own wavevectors.", "The remaining notes are on the crystal's structure and ground state.", "Learned potentials relaxed some other structures of this formula and put them higher, and DFT didn't calculate them, so one may still be lower."]}, "run_times": {"this_property": ["Drawing of randomly displaced supercells: 3 s on 4 vCPUs (AMD EPYC).", "r²SCAN single point, 74 runs: from 7 s (160 atoms, 2 k-points) to 32 s (160 atoms, 4 k-points) on 16 vCPUs (AMD EPYC), summing to 18 min.", "r²SCAN DFPT permittivity and Born charges with their ground state (32 atoms, 3×3×3 k-mesh, further k-points of its own for the field's response): 16 s on 16 vCPUs (AMD EPYC).", "phono3py and FourPhonon, phonon Boltzmann transport with three-phonon scattering and randomly sampled four-phonon processes, after a fit of force constants to given forces (32 atoms, 175 three-phonon q-points): 8.1 min on 16 vCPUs (AMD EPYC).", "Together these used 7.0 vCPU-hours."]}}